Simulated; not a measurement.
{"formula": "C14H11CsO4", "space_group": "C2/c", "property": "band gap under pressure", "method": {"name": "r²SCAN+rVV10, from cells of slightly less and more volume with the shape and atoms relaxed, at 0 K", "program": "dft", "known_error": "In our tests of r²SCAN on nine mostly stiff crystals without moments, the gap's dE/d ln V was on average 1.0 eV from the measured one and its dE/dP 7 meV per GPa, though a soft crystal's error per GPa can be many times that."}, "notes": ["Its molecules, chains or layers are only weakly bound to one another, so the modulus, and any slope per GPa, is rough.", "The remaining notes are on the crystal's structure and ground state.", "The gap in r²SCAN+rVV10 is typically 20 to 30% too narrow, by our tests."], "caution": "Some of these results are doubtful; see the notes after them.", "values": {"gap_slope_with_pressure_meV_per_GPa": -144, "gap_slope_with_log_volume_eV": 1.84, "least_direct_gap_slope_with_log_volume_eV": null, "hydrostatic_bulk_modulus_GPa": 12.8}, "structure": {"cell": {"a": 28.541, "b": 6.985, "c": 6.719, "beta": 100.69}, "sites": [["Cs", "4e", 0, 0.2264, 0.25], ["H", "4e", 0, 0.666, 0.25], ["H", "8f", 0.1033, 0.4402, 0.5253], ["H", "8f", 0.1448, 0.0414, 1.0088], ["H", "8f", 0.1862, 0.4524, 0.4658], ["H", "8f", 0.2285, 0.0563, 0.9551], ["H", "8f", 0.2494, 0.2608, 0.6848], ["C", "8f", 0.0694, 0.2288, 0.8098], ["C", "8f", 0.1191, 0.2394, 0.7706], ["C", "8f", 0.1308, 0.3554, 0.6179], ["C", "8f", 0.1545, 0.1306, 0.891], ["C", "8f", 0.1775, 0.3623, 0.5853], ["C", "8f", 0.2011, 0.1388, 0.8594], ["C", "8f", 0.2127, 0.2544, 0.7069], ["O", "8f", 0.0392, 0.3474, 0.7065], ["O", "8f", 0.0589, 0.114, 0.9346]], "relaxed_in": "r²SCAN+rVV10", "starting_structure": "a measured one from the Crystallography Open Database"}, "ground_state": {"method": "r²SCAN+rVV10", "program": "dft", "energy_above_hull_meV_per_atom": 146, "band_gap_eV": 4.01, "magnetic_order": "none"}, "notes_on_the_results": {"notes": ["With 2% less and more volume (steps of 0.02 in ln V), and the shape and atoms relaxed, the pressure changes by +0.27 and −0.24 GPa, which is a bulk modulus of 12.8 GPa. Each 1% of volume changes a by 0.13%, b by 0.45% and c by 0.38%, and the angles too.", "The r²SCAN+rVV10 gap changes by −40 meV when squeezed and by +34 meV when stretched, so dE/d ln V is 1.84 eV and dE/dP is −143.8 meV per GPa.", "The least direct gap changes by −36 meV when squeezed and by +28 meV when stretched. Those make no single slope. The squeezed side alone gives a dE/d ln V of 1.79 eV and the stretched side 1.39, and neither counts as a result.", "Its elastic constants didn't settle whether the structure is mechanically stable, and these results are for it with its symmetry kept."]}, "run_times": {"this_property": ["r²SCAN+rVV10 relaxation in a fixed cell, 9 runs (60 atoms, 64 k-points): from 23 s (1 step) to 70 s (7 steps) on 16 vCPUs (AMD EPYC), summing to 7.0 min.", "r²SCAN+rVV10 single point with band energies, 3 runs (60 atoms, 20 k-points, bands at 47 k-points): 23 to 29 s each on 16 vCPUs (AMD EPYC), summing to 77 s.", "Together these used 2.2 vCPU-hours."]}}